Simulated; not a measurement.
{"formula": "La2ThPuSe4", "space_group": "P2/m", "property": "relaxed structure and formation energy", "method": {"name": "r²SCAN+rVV10", "program": "dft", "known_error": "On compounds of Pa to Cm in our tests, with or without rVV10, it missed over 50 measured formation enthalpies by 0.07 to 0.08 eV per atom and 147 volumes by 2.2% on average."}, "notes": ["A learned potential took the relaxation's first steps, and DFT finished it. No distortion of lower symmetry was looked for, except any that an order of spins or orbitals brings, so the crystal may be unstable against one.", "The values with spin–orbit coupling rest on a further run, with no atom moved and the spins started along c. All the others leave it out. With Pa to Cm we haven't tested the coupling's effect on the formation energy against measurement, and it can differ much between functionals and between programs.", "The hull is built from a list of measured and predicted phases of these elements, in the same method. Most of those were relaxed by a learned potential and then loosely by DFT, which in a few left the potential's cell as it was.", "In our tests the cohesive energies of Th to Cm missed by up to 1 eV per atom.", "The density takes Pu's mass number as 244.", "The states at the Fermi level are averaged over about 0.1 eV.", "A label such as La1 counts that element's sites, in the structure's order.", "Our list of phases has no other structure of this formula, so none was compared.", "A partly filled 5f shell has several states in r²SCAN, and a calculation can end in one that is up to 0.1 eV per atom above the lowest, with another gap and another ranking of the magnetic orders. In our tests, r²SCAN's volumes for metals with moments on plutonium ran from 6% too small to 10% too large.", "The moments on plutonium are the spins alone, without the orbital moment, which opposes the spin and is usually as large or larger. The real moments on plutonium, and their order, may be quite different, and in many such metals they vanish. With five 5f electrons plutonium's real moment is about 1 μB at most, and with six it is zero, so a larger spin here doesn't mean a larger real moment.", "Thorium and plutonium have no stable isotopes, so this crystal is radioactive.", "DFT can miss strong correlation in the 5f bands of plutonium, so the real states at the Fermi level may be quite different.", "r²SCAN+rVV10 can give a metal moments that are too large, or that the real one lacks, and can choose the wrong order."], "caution": "Some of these results are doubtful; see the notes after them.", "values": {"formation_energy_eV_per_atom": -2.046, "energy_above_hull_meV_per_atom": 7, "cohesive_energy_eV_per_atom": 5.71, "band_gap_eV": 0.0, "states_at_fermi_level_per_eV_per_atom": 0.63, "unenhanced_sommerfeld_coefficient_mJ_per_K2_per_mol_of_atoms": 1.49, "density_g_per_cm3": 8.27, "volume_Å3_per_atom": 26.85, "magnetic_order": "antiferromagnetic", "kind_of_order_is_decided_in_this_method": false, "net_moment_μB_per_formula_unit": 0.0, "formation_energy_with_spin_orbit_eV_per_atom": -2.023, "band_gap_with_spin_orbit_eV": 0.0, "states_at_fermi_level_with_spin_orbit_per_eV_per_atom": 0.66, "dimensions_of_bonding": 3, "is_polar": false, "nearest_neighbours_Å": {"Pu–Se": 2.95, "Th–Se": 2.97, "La–Se": 3.02}, "neighbours": {"La1": "6 Se at 3.04 Å [LaSe₆ octahedron]", "La2": "6 Se at 3.02 Å [LaSe₆ octahedron]", "Th": "6 Se at 2.97 Å [ThSe₆ octahedron]", "Pu": "6 Se at 2.95 Å [PuSe₆ octahedron]", "Se1": "1 Pu at 2.95 Å, 2 Th at 2.97 Å and 3 La (2 at 3.02 and 1 at 3.04 Å)", "Se2": "2 Pu at 2.95 Å, 1 Th at 2.97 Å and 3 La (1 at 3.02 and 2 at 3.04 Å)"}, "lowest_mixture_of_other_formulas": [{"formula": "LaSe", "space_group": "Fm-3m", "share_of_atoms": 0.5, "formation_energy_eV_per_atom": -2.274, "structure_is_from": "the Materials Project"}, {"formula": "PuSe", "space_group": "R-3m", "share_of_atoms": 0.25, "formation_energy_eV_per_atom": -1.914, "structure_is_from": "the Materials Project"}, {"formula": "ThSe", "space_group": "P4/nmm", "share_of_atoms": 0.25, "formation_energy_eV_per_atom": -1.748, "structure_is_from": "our own calculations"}], "energy_above_that_mixture_meV_per_atom": 7}, "structure": {"cell": {"a": 7.31, "b": 4.231, "c": 7.365, "beta": 109.42}, "sites": [["La", "1a", 0, 0, 0], ["La", "1e", 0.5, 0.5, 0], ["Th", "1f", 0, 0.5, 0.5], ["Pu", "1g", 0.5, 0, 0.5], ["Se", "2m", 0.2498, 0, 0.7425], ["Se", "2n", 0.2549, 0.5, 0.2595]], "relaxed_in": "r²SCAN+rVV10", "before_relaxation": {"source": "a calculated one from the Alexandria database", "space_group": "P2/m", "cell": {"a": 7.345, "b": 4.225, "c": 7.382, "beta": 109.27}, "sites": [["La", "1a", 0, 0, 0], ["La", "1e", 0.5, 0.5, 0], ["Th", "1f", 0, 0.5, 0.5], ["Pu", "1g", 0.5, 0, 0.5], ["Se", "2m", 0.2505, 0, 0.7421], ["Se", "2n", 0.2567, 0.5, 0.2608]]}}, "notes_on_the_results": {"notes": ["Through its 6 Se, La1 shares edges with 6 La, 4 Th and 2 Pu, and corners with 6 Pu. Through its 6 Se, La2 shares edges with 6 La, 2 Th and 4 Pu, and corners with 6 Th. Through its 6 Se, Th shares edges with 6 La, 2 Th and 4 Pu, and corners with 6 La. Through its 6 Se, Pu shares edges with 6 La, 4 Th and 2 Pu, and corners with 6 La.", "The formation energy is relative to double hcp La, fcc Th, distorted δ-Pu (not its usual form, antiferromagnetic in r²SCAN+rVV10, unlike the real metal) and trigonal Se.", "The magnetic order is undecided, since the lowest states are too close to rank with confidence."]}, "run_times": {"relaxation_and_ground_state": ["The learned potential PET-OMat, first guess at the structure, which DFT may not use (8 atoms): 6 s on 4 vCPUs (AMD EPYC).", "r²SCAN+rVV10 single point (8 atoms, 48 k-points, spin-polarised): 64 s on 4 vCPUs (Intel Xeon).", "r²SCAN+rVV10 single point, 16 runs (spin-polarised): from 20 s (8 atoms, 224 k-points, light settings) to 2.1 min (32 atoms, 60 k-points, light settings) on 16 vCPUs, summing to 14 min.", "r²SCAN+rVV10 relaxation, 2 runs (spin-polarised): 3.1 min (16 atoms, 216 k-points, 4 steps) and 4.1 min (8 atoms, 200 k-points, 5 steps) on 16 vCPUs.", "r²SCAN+rVV10 single point with band energies (16 atoms, 216 k-points, bands at 178 k-points, spin-polarised): 5.2 min on 16 vCPUs (Intel Xeon).", "r²SCAN+rVV10 single point with density of states (16 atoms, 40 k-points, 320-point k-mesh for the density of states, spin-polarised): 57 s on 16 vCPUs (AMD EPYC).", "r²SCAN+rVV10+SOC single point with density of states (16 atoms, 40 k-points, 320-point k-mesh for the density of states): 17 min on 16 vCPUs (Intel Xeon).", "Together these used 12 vCPU-hours."]}}